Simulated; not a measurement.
{"formula": "As2Se3", "space_group": "P2_1/m", "property": "relaxed structure and formation energy", "method": {"name": "r²SCAN+rVV10", "program": "dft", "known_error": "On layered crystals in our tests, it missed measured formation enthalpies by 0.08 eV per atom and volumes by 1.9% on average. Its competing phases and elements may have used one too. Put on one zero, their energies agreed within 0.13 meV per atom in nine of ten, but about one magnetic run in fifty ended in another state."}, "notes": ["A learned potential took the relaxation's first steps, and DFT finished it. No distortion of lower symmetry was looked for, except any that an order of spins or orbitals brings, so the crystal may be unstable against one.", "The hull is built from a list of measured and predicted phases of these elements, in the same method. Most of those were relaxed by a learned potential and then loosely by DFT, which in a few left the potential's cell as it was.", "A label such as As1 counts that element's sites, in the structure's order.", "The formation energy is relative to grey As and trigonal Se."], "caution": "Some of these results are doubtful; see the notes after them.", "structure": {"cell": {"a": 6.52, "b": 15.192, "c": 9.899, "beta": 102.83}, "sites": [["As", "2e", 0.3797, 0.25, 0.2232], ["As", "2e", 0.5867, 0.25, 0.8049], ["As", "4f", 0.0931, 0.1317, 0.8226], ["As", "4f", 0.1026, 0.6186, 0.7974], ["As", "4f", 0.4092, 0.5146, 0.1784], ["Se", "2a", 0, 0, 0], ["Se", "2e", 0.192, 0.25, 0.6608], ["Se", "2e", 0.7517, 0.25, 0.3488], ["Se", "2e", 0.981, 0.25, 0.9773], ["Se", "4f", 0.2139, 0.5025, 0.6602], ["Se", "4f", 0.2576, 0.1275, 0.3503], ["Se", "4f", 0.3054, 0.6229, 0.3409], ["Se", "4f", 0.484, 0.1262, 0.9794]], "relaxed_in": "r²SCAN+rVV10", "before_relaxation": {"source": "a guess, made by putting other elements into another crystal's structure, and relaxing or resizing it with learned potentials", "space_group": "P2_1/m", "cell": {"a": 6.548, "b": 15.371, "c": 10.24, "beta": 102.22}, "sites": [["As", "2e", 0.3699, 0.25, 0.2214], ["As", "2e", 0.5763, 0.25, 0.8093], ["As", "4f", 0.0841, 0.1319, 0.8234], ["As", "4f", 0.1063, 0.6172, 0.7982], ["As", "4f", 0.4131, 0.5182, 0.1787], ["Se", "2a", 0, 0, 0], ["Se", "2e", 0.1805, 0.25, 0.6665], ["Se", "2e", 0.733, 0.25, 0.3408], ["Se", "2e", 0.9673, 0.25, 0.9691], ["Se", "4f", 0.2132, 0.5032, 0.6661], ["Se", "4f", 0.2449, 0.1283, 0.3422], ["Se", "4f", 0.3118, 0.6218, 0.3348], ["Se", "4f", 0.4724, 0.1269, 0.9717]]}}, "values": {"formation_energy_eV_per_atom": -0.108, "energy_above_hull_meV_per_atom": 29, "cohesive_energy_eV_per_atom": 2.95, "band_gap_eV": 0.73, "gap_is_direct": false, "least_direct_gap_eV": 0.75, "density_g_per_cm3": 5.37, "volume_Å3_per_atom": 23.9, "magnetic_order": "none", "dimensions_of_bonding": 2, "is_polar": false, "nearest_neighbours_Å": {"As–Se": 2.43}, "neighbours": {"As1": "3 Se at 2.47 Å [AsSe₃ trigonal pyramid]", "As2 and As3": "6 Se at 2.57 to 2.82 Å [AsSe₆ octahedron, angles 86 to 96°]", "As4 and As5": "4 Se at 2.43 to 2.88 Å", "Se1": "6 As (2 at 2.82, 2 at 2.86 and 2 at 2.88 Å)", "Se2, Se5 and Se7": "3 As at 2.43 to 2.81 Å", "Se3 and Se8": "3 As at 2.47 to 2.76 Å", "Se4": "3 As (2 at 2.57 and 1 at 2.75 Å)", "Se6": "2 As at 2.47 and 2.48 Å (96° apart)"}, "lowest_mixture_of_other_formulas": [{"formula": "AsSe2", "space_group": "C2", "share_of_atoms": 0.6, "formation_energy_eV_per_atom": -0.099, "structure_is_from": "Alexandria"}, {"formula": "As4Se4", "space_group": "P2_1/c", "share_of_atoms": 0.4, "formation_energy_eV_per_atom": -0.108, "structure_is_from": "the Materials Project"}], "energy_above_that_mixture_meV_per_atom": -5}, "measured": ["Measured on As2Se3 (phase not stated): cohesive energy 2.93 eV per atom (heats of formation).", "Measured on As2Se3 (monoclinic, P21/c): density 4.85 g/cm³ (single crystal, 293 K).", "Measured on As2Se3 (amorphous, glass): density 4.64 g/cm³.", "Measured on As2Se3 (amorphous, glass): density 4.69 g/cm³.", "Measured on As2Se3 (phase not stated): formation enthalpy -102.51 kJ/mol, or -0.21249 eV/atom (single crystal, 298.15 K).", "Measured on As2Se3 (P21/c): formation enthalpy -86.11 kJ/mol (powder, 298.15 K, fluorine combustion calorimetry).", "Measured on As2Se3 (amorphous): optical gap 1.76 eV (300 K, liquid quenched).", "Measured on As2Se3 (amorphous): optical gap 1.8 eV (approximate).", "Measured on As2Se3 (phase not stated): smallest direct gap 2.2 eV (single crystal, optical absorption and photoconduction).", "Measured on As2Se3 (P21/c): volume 25.93 Å³/atom (diffraction).", "Measured on As2Se3 (P21/c): volume 25.62 Å³/atom (diffraction)."], "notes_on_the_results": {"notes": ["Through its 3 to 6 Se, each As shares edges with 0 to 6 As, and corners with 0 to 8 As (As–Se–As 87 to 180°).", "The strongest bonds, judged by their lengths, form layers, and the shortest contact between those is Se–Se at 3.69 Å.", "The crystal lies 29 meV per atom above another structure of this formula, a measured one (COD 9011471) in space group P2_1/c. That structure has a formation energy of −0.137 eV per atom and 26.1 Å³ per atom, and is listed with 20 atoms in its primitive cell. On its own mesh of k-points, that structure's gap is 1.6 eV in r²SCAN+rVV10.", "The relaxed crystal is itself among the listed phases, one built by analogy with a form of As₂Te₃.", "No moments survive from a start with parallel spins.", "The band gap is indirect, from a point near k = (0.14, 0.34, −0.5) to Γ. The least direct gap lies at Γ. Here k is in the reciprocal axes of the conventional cell.", "At its size, the gap in r²SCAN+rVV10 is typically 20 to 40% too narrow, by our tests, and can be under half the real one."]}, "run_times": {"relaxation_and_ground_state": ["The learned potential PET-MAD, first guess at the structure, which DFT may not use (40 atoms): 27 s on 4 vCPUs (AMD EPYC).", "r²SCAN+rVV10 single point (40 atoms, 12 k-points, spin-polarised): 29 s on 16 vCPUs (AMD EPYC).", "r²SCAN+rVV10 relaxation, 2 runs (40 atoms): 36 s (40 k-points, 2 steps) and 89 s (24 k-points, 10 steps) on 16 vCPUs (AMD EPYC).", "r²SCAN+rVV10 single point with band energies, 3 runs (40 atoms, 24 k-points): from 47 s (bands at 34 k-points) to 96 s (bands at 78 k-points) on 16 vCPUs (AMD EPYC), summing to 3.4 min.", "Together these used 97 vCPU-minutes."]}}